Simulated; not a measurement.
{"formula": "PdPtZn6", "space_group": "Fmmm", "property": "orbital make-up of the electronic states", "method": {"name": "r²SCAN, with Löwdin's projections of the states", "program": "our DFT code", "known_error": "In our tests on 61 crystals, our DFT code and VASP agreed within 0.05 eV on a centre and 1 point on a share nine times in ten, but another choice of orbitals often changes a share by 10 to 60% of itself, and typically moves a centre by 0.1 eV, or by 0.3 for an early metal's d and 0.7 for a metal's p."}, "notes": ["Our DFT code projects the states on free atoms' orbitals, made orthogonal by Löwdin's method, and our own script averages over energy, so counts and shares are approximate.", "A shell's centre is the mean energy of the middle 80% of its filled states, over all its element's atoms, and its marks are the means around their 10% and 90% points. Its count includes its share of the bonds, so a formally empty shell has one too.", "In our tests against measurement (in arXiv:1505.05245 and arXiv:2007.11150), r²SCAN put the d states of Zn and Cd 1.6 to 3.2 eV too high.", "Energies are from the Fermi level, and states are counted down to −12 eV, or −17 for Zn 3d. A shell may have gaps between its marks, so its centre is a mean and needn't be a level. Weight in a distant band can pull a mark far out, and the centre too.", "Densities of states are of both spins, and are converged to about 5%, except beside narrow peaks and in dips. Those at the Fermi level are averaged over about 0.1 eV, so beside a steep edge they take in its tail.", "These states are calculated without spin–orbit coupling, which would split Pt 5d."], "caution": "Some of these results are doubtful; see the notes after them.", "structure": {"cell": {"a": 5.706, "b": 7.345, "c": 10.767}, "sites": [["Pd", "4a", 0, 0, 0], ["Pt", "4b", 0, 0, 0.5], ["Zn", "8i", 0, 0, 0.2512], ["Zn", "16j", 0.25, 0.25, 0.1231]], "relaxed_in": "r²SCAN", "starting_structure": "a calculated one from the Alexandria database"}, "values": {"filled_shells": {"Pd 4d": {"electrons_per_atom": 9.6, "centre_eV": -3.45, "lower_mark_eV": -5.7, "upper_mark_eV": -2.0}, "Pt 5d": {"electrons_per_atom": 9.4, "centre_eV": -3.61, "lower_mark_eV": -6.1, "upper_mark_eV": -1.9}, "Zn 3d": {"electrons_per_atom": 10.0, "centre_eV": -7.77, "lower_mark_eV": -8.4, "upper_mark_eV": -7.1}}, "states_at_the_fermi_level_per_eV_per_atom": 0.28, "mean_states_per_eV_per_atom_in_ranges_from_the_fermi_level": {"−1.5 to 0 eV": 0.3, "−0.3 to 0 eV": 0.28, "0 to 0.3 eV": 0.28, "0 to 1.5 eV": 0.26}, "shares_at_the_fermi_level_percent": {"Pt 5d": 8, "Pd 4d": 6, "Zn 3d": 2, "the rest": 84}, "states_at_the_fermi_level_per_eV_per_atom_of_its_element": {"Pd 4d": 0.14, "Pt 5d": 0.17, "Zn 3d": 0.008}}, "ground_state": {"method": "r²SCAN", "program": "our DFT code", "energy_above_hull_meV_per_atom": 78, "magnetic_order": "none"}, "notes_on_the_results": {"notes": ["Within 1.5 eV of the Fermi level the density of states, per eV and atom and averaged over about 0.1 eV, is highest (0.34) at −0.85 eV. Within 1.5 eV of the Fermi level it is lowest (0.17) at the upper end of that range.", "The rest of the states lies in shells that aren't named, such as most elements' outer s, or in no orbital, as between the atoms. At the Fermi level it is so large that the named shells are a poor description. Most metals' empty p shells aren't projected on, so their neighbours' counts and shares take in part of that weight.", "The remaining notes are on the crystal's structure and ground state.", "Another structure of this formula, one from Alexandria in space group P4/mmm, lies 46 meV per atom below the crystal."]}, "run_times": {"this_property": ["Our DFT code, r²SCAN single point with density of states (8 atoms, 9×9×9 k-mesh, 16×16×16 k-mesh for the density of states): 36 s on 16 vCPUs (Intel Xeon)."]}}